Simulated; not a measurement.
{"formula": "MnCo4", "space_group": "I4/m", "property": "magnetocrystalline anisotropy and orbital moments", "method": {"name": "r²SCAN with spin–orbit coupling, in the projected form, by second variation, summed by tetrahedra, without the spins' canting", "program": "dft", "known_error": "On 20 ferromagnetic metals in our tests, given their measured structures and orders, it had the measured easy direction for 16 and the anisotropy constant within a factor of two for 10, but another order can reverse its sign. r²SCAN has no unique form for spins that can tilt. On 60 random magnets with small cells, in the DFT code but with smearing, older PAW data and coarser k-meshes, the spin–orbit part in its multicollinear form, which we trust less, differed from the projected form's by a median of 21%, and had the other sign for 6."}, "notes": ["The anisotropy is for 0 K, and includes the dipolar energy. We haven't tested the orbital moments against measurements.", "The remaining notes are on the crystal's structure and ground state.", "r²SCAN puts the magnetic metals Cr, Fe and Co too low in energy beside many of their compounds, so one that has been made can seem unstable, most of all where that element is among its competing phases.", "r²SCAN can give a metal moments that are too large, or that the real one lacks, and can choose the wrong order."], "structure": {"cell": {"a": 5.549, "c": 3.718}, "sites": [["Mn", "2a", 0, 0, 0], ["Co", "8h", 0.1966, 0.4078, 0]], "relaxed_in": "r²SCAN", "starting_structure": "a calculated one from the Alexandria database"}, "values": {"anisotropy_constant_MJ_per_m3": -0.19, "anisotropy_energy_meV_per_magnetic_atom": -0.013, "easy_plane_at_right_angles_to": "c", "direction_is_clear_of_the_k_point_error": true, "field_that_turns_it_out_of_the_plane_T": 0.21, "spin_magnetisation_T": 2.18, "orbital_moments_μB": {"spins along c": {"Mn": 0.016, "Co": 0.077}, "spins along a": {"Mn": 0.018, "Co": 0.079}}}, "ground_state": {"method": "r²SCAN", "program": "dft", "energy_above_hull_meV_per_atom": 106, "magnetic_order": "ferromagnetic"}, "notes_on_the_results": {"notes": ["Spin–orbit coupling is added to the collinear state by second variation. In r²SCAN the spin moments within atomic spheres are Mn 3.44, Co 1.92 μB. The magnetic atoms are taken to be those of Mn and Co.", "The spins lie in the plane at right angles to c. Along c they cost 0.0133 meV per magnetic atom more, so K = −0.186 MJ/m³, to within about 0.012 from the k-points and how they are summed.", "In meV per magnetic atom, the energy along a less that along c is made of −0.0120 from spin–orbit coupling in second variation with smearing, −0.0011 from removing the smearing and −0.0001 from the dipolar fields between the atoms (without a sample's shape). Half the change in each element's spin–orbit energy is Mn +0.0034, Co −0.0159. That splits what two elements cause together equally between them, and would add up to the first part if second order were exact.", "Orbital moments are means over a site's atoms, projected on orthogonalised (Löwdin) atomic orbitals, in second variation, and positive where parallel to the atom's spin.", "As a magnet it has no easy axis, and so no magnetic hardness.", "The dipolar part is summed over the spin density of the run without spin–orbit coupling. It leaves out each atom's field on itself, taking an atom to be all the points that lie nearest to it. With touching spheres as the atoms, it would be −0.0002 meV per magnetic atom, in place of −0.0001.", "In its projected form, r²SCAN sees the spin density only along the direction that is being tested, so a tilt of the spins away from that direction has no exchange field. Symmetry lets the spins cant when they lie along some of these directions. The projected form leaves out the energy of that canting, which can exceed the whole anisotropy, and reverse its sign.", "The finest k-mesh has 8,000 points. The directions' energies are summed on it by tetrahedra, which have no smearing but converge more slowly with the k-mesh. The density, the spin and orbital moments and the elements' shares have a Gaussian smearing of 0.1 eV. The PAW data and the cutoff, of 561 eV, are the defaults of the DFT code."]}, "run_times": {"this_property": ["r²SCAN single point (5 atoms, 10×10×10 k-mesh, spin-polarised): 19 s on 4 vCPUs (Intel Xeon).", "NumPy and SciPy, dipolar sum over the spin density: 2 s on 4 vCPUs (Intel Xeon).", "r²SCAN single point with force-theorem magnetic anisotropy, continued from the converged state (5 atoms, 10×10×10 k-mesh, 20×20×20 k-mesh for the non-self-consistent bands, spin-polarised): 3.9 min on 4 vCPUs (Intel Xeon).", "Together these used 17 vCPU-minutes."]}}